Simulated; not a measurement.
{"formula": "WMoSe3S", "space_group": "P-6m2", "property": "phonon spectrum", "method": {"name": "harmonic phonons by finite displacements in r²SCAN+rVV10", "program": "The DFT code for the forces and phonopy 4.13 for the interpolation, with our own scripts for the force constants and sums", "known_error": "In our tests of r²SCAN on insulators without moments, the highest optical frequency at Γ, without any longitudinal shift, was typically 1.3% from the measured one (91 crystals) and the entropy at 298 K 1.2% (62), with nine in ten within about 6 and 4%, but one soft polar mode was 30% too low."}, "notes": ["The force constants are from frozen waves at 4 distinct wavevectors, on a superlattice that is at least 6 Å across.", "The LO–TO splitting is from Born charges and ε∞ found by perturbation theory with r²SCAN.", "The sums over the modes are given whether or not the crystal survives to each temperature, and leave out anharmonicity and thermal expansion.", "An instability between the calculated wavevectors could be missed, as could a weak one to a uniform strain.", "The Debye temperature is that of a Debye spectrum with the same mean frequency, and can lie far from the usual one, which rests on the sound waves.", "The dispersion's lines are in the reciprocal axes of the conventional cell, and run from Γ up to the wave that doubles the primitive cell. A point with * is interpolated, which is least sure for the lowest branches, and can make a real mode imaginary. At ζ = 0 the longitudinal modes have their shift for that direction. On a superlattice under 10 Å across, a low mode with * can be off by half or more, as one was in our test of HfVGe.", "The values leave out spin–orbit coupling."], "caution": "Some of these results are doubtful; see the notes after them.", "values": {"has_imaginary_modes": false, "highest_frequency_cm-1": 423, "optical_frequencies_at_gamma_cm-1": [16, 16, 18, 18, 24, 24, 28, 31, 42, 170, 170, 170, 170, 176, 176, 246, 247, 250, 250, 254, 286, 286, 290, 290, 290, 290, 312, 340, 340, 358, 358, 418, 423], "frequencies_at_zone_boundary_cm-1": {"A": [9, 9, 10, 10, 15, 16, 22, 22, 23, 23, 37, 40, 170, 170, 170, 170, 176, 176, 246, 247, 250, 250, 254, 286, 286, 290, 290, 290, 290, 312, 340, 340, 358, 358, 418, 423], "M": [102, 113, 113, 125, 128, 131, 136, 142, 143, 163, 163, 167, 188, 188, 196, 209, 210, 218, 228, 228, 237, 245, 264, 268, 287, 287, 301, 301, 303, 303, 307, 323, 331, 352, 356, 400], "L": [102, 113, 113, 125, 128, 131, 136, 142, 143, 163, 163, 167, 188, 188, 196, 209, 210, 218, 228, 228, 237, 245, 264, 268, 287, 287, 301, 301, 303, 303, 307, 323, 331, 352, 356, 400]}, "dispersion_cm-1": {"(ζ, 0, 0)": {"ζ = 0": [0, 0, 0, 16, 16, 18, 18, 24, 24, 28, 31, 42, 170, 170, 170, 170, 176, 176, 246, 247, 250, 250, 254, 286, 286, 290, 290, 290, 292, 312, 340, 340, 358, 358, 418, 423], "ζ = 1/4*": [71, 79, 79, 80, 86, 86, 87, 88, 103, 123, 124, 124, 179, 179, 187, 199, 199, 206, 227, 227, 230, 248, 270, 287, 289, 289, 297, 303, 303, 314, 331, 331, 332, 346, 387, 409], "ζ = 1/2": [102, 113, 113, 125, 128, 131, 136, 142, 143, 163, 163, 167, 188, 188, 196, 209, 210, 218, 228, 228, 237, 245, 264, 268, 287, 287, 301, 301, 303, 303, 307, 323, 331, 352, 356, 400]}, "(ζ, ζ, 0)": {"ζ = 0": [0, 0, 0, 16, 16, 18, 18, 24, 24, 28, 31, 42, 170, 170, 170, 170, 176, 176, 246, 247, 250, 250, 254, 286, 286, 290, 290, 290, 292, 312, 340, 340, 358, 358, 418, 423], "ζ = 1/3*": [126, 132, 141, 142, 147, 147, 154, 154, 164, 166, 166, 167, 200, 201, 205, 205, 207, 210, 211, 215, 218, 250, 257, 270, 286, 286, 296, 296, 302, 302, 320, 324, 329, 343, 346, 396], "ζ = 1/2": [102, 113, 113, 125, 128, 131, 136, 142, 143, 163, 163, 167, 188, 188, 196, 209, 210, 218, 228, 228, 237, 245, 264, 268, 287, 287, 301, 301, 303, 303, 307, 323, 331, 352, 356, 400]}, "(0, 0, ζ)": {"ζ = 0": [0, 0, 0, 16, 16, 18, 18, 24, 24, 28, 31, 42, 170, 170, 170, 170, 176, 176, 246, 247, 250, 250, 254, 286, 286, 290, 290, 290, 290, 312, 340, 340, 358, 358, 418, 423], "ζ = 1/4*": [5, 5, 8, 13, 13, 20, 20, 23, 24, 24, 35, 41, 170, 170, 170, 170, 176, 176, 246, 247, 250, 250, 254, 286, 286, 290, 290, 290, 290, 312, 340, 340, 358, 358, 418, 423], "ζ = 1/2": [9, 9, 10, 10, 15, 16, 22, 22, 23, 23, 37, 40, 170, 170, 170, 170, 176, 176, 246, 247, 250, 250, 254, 286, 286, 290, 290, 290, 290, 312, 340, 340, 358, 358, 418, 423]}}, "density_of_states": {"bin_width_cm-1": 25, "percent_of_modes": [0, 2, 3, 5, 9, 10, 6, 8, 12, 7, 4, 9, 12, 7, 3, 1, 2]}, "mean_frequency_cm-1": 220, "mean_frequency_by_element_cm-1": {"W": 166, "Mo": 237, "Se": 197, "S": 324}, "debye_temperature_of_the_mean_frequency_K": 422, "widest_gap_cm-1": 0, "zero_point_energy_meV_per_atom": 40.9, "vibrational_free_energy_meV_per_atom": {"50 K": 41, "100 K": 38, "200 K": 24, "298 K": 0, "600 K": -114, "1000 K": -325}, "vibrational_entropy_J_per_K_mol_atoms": {"50 K": 2.1, "100 K": 7.7, "200 K": 19.0, "298 K": 27.5, "600 K": 44.0, "1000 K": 56.5}, "isochoric_heat_capacity_J_per_K_mol_atoms": {"50 K": 4.5, "100 K": 12.2, "200 K": 20.0, "298 K": 22.4, "600 K": 24.3, "1000 K": 24.7}, "isochoric_specific_heat_at_298_K_J_per_g_K": 0.245, "mean_on_site_force_constant_N_per_m": {"W": 385, "Mo": 366, "Se": 201, "S": 209}, "rms_displacement_along_one_axis_at_298_K_Å": {"W": 0.064, "Mo": 0.065, "Se": 0.072, "S": 0.073}, "rms_displacement_along_one_axis_at_0_K_Å": {"W": 0.027, "Mo": 0.032, "Se": 0.036, "S": 0.044}, "rms_displacement_by_axis_at_298_K_Å": {"W": {"c": 0.064, "perpendicular to c": 0.063}, "Mo": {"c": 0.065, "perpendicular to c": 0.065}, "Se": {"c": 0.07, "perpendicular to c": 0.074}, "S": {"c": 0.071, "perpendicular to c": 0.074}}}, "structure": {"cell": {"a": 3.267, "c": 25.942}, "sites": [["W", "1a", 0, 0, 0], ["W", "1b", 0, 0, 0.5], ["Mo", "2h", "1/3", "2/3", 0.2458], ["Se", "2g", 0, 0, 0.1814], ["Se", "2g", 0, 0, 0.3102], ["Se", "2h", "1/3", "2/3", 0.4353], ["S", "2h", "1/3", "2/3", 0.059]], "relaxed_in": "r²SCAN+rVV10", "starting_structure": "a calculated one from the Alexandria database"}, "ground_state": {"method": "r²SCAN+rVV10", "program": "dft", "energy_above_hull_meV_per_atom": 11, "magnetic_order": "none"}, "notes_on_the_results": {"notes": ["The optical frequencies at Γ are without the shift of the longitudinal modes, which takes none above the highest.", "The zone's boundary is listed only where a wave doubles the cell. The softest mode there has 53% of its kinetic energy on Se, 32% on W and 15% on Mo, and moves the atoms mostly perpendicular to c.", "The spectrum has no gap wider than 6 cm⁻¹.", "The displacements are rough, since they rest on long waves that slide layers, chains or molecules past one another.", "The remaining notes are on the crystal's structure and ground state.", "The crystal's relaxation began in space group P3m1 with 12 atoms in the primitive cell, and ended within 0.03 Å of the higher symmetry of space group P-6m2.", "At its size, the gap in r²SCAN+rVV10 is typically 20 to 40% too narrow, by our tests, and can be under half the real one."]}, "run_times": {"this_property": ["r²SCAN+rVV10 single point (12 atoms, 384 k-points): 48 s on 4 vCPUs (AMD EPYC).", "r²SCAN+rVV10 single point, 44 runs: from 34 s (12 atoms, 384 k-points) to 1.7 min (24 atoms, 192 k-points) on 16 vCPUs (AMD EPYC), summing to 47 min.", "r²SCAN DFPT permittivity and Born charges with their ground state (12 atoms, 200 k-points, 392-point k-mesh for the density and further k-points of its own for the field's response): 47 s on 16 vCPUs (AMD EPYC).", "phonopy, phonon spectrum and thermal properties from given force constants (12 atoms): 2 s on 4 vCPUs (AMD EPYC).", "phonopy, phonon density of states from given force constants (12 atoms): 2 s on 4 vCPUs (AMD EPYC).", "phonopy, phonon dispersion from given force constants (12 atoms): 1 s on 4 vCPUs (AMD EPYC).", "Together these used 13 vCPU-hours."]}}